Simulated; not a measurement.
{"formula": "Na3NpV2S6", "space_group": "C2/m", "property": "refractive index and optical absorption", "method": {"name": "r²SCAN by independent particles, moved to HSE06's gap, without excitons, local fields, phonons or spin–orbit coupling", "program": "dft", "known_error": "We have no test on magnets, and in our tests on 54 other crystals with direct gaps over 1.2 eV, it missed the refractive index measured below the gap by 3% on average."}, "notes": ["Spin–orbit coupling, which is left out, splits a partly filled f shell, and may change the gap and this spectrum markedly.", "HSE06 can open a false gap in a magnetic chalcogenide, pnictide or intermetallic compound of V, Cr, Fe, Co or Ni that is really a metal, or make a real gap far too wide: in one of our tests three times the measured one.", "The onsets share the error of HSE06's gap. We have no test on such magnets, and in our tests on four magnetic dioxides of actinides HSE06 missed the measured gap by 0.3 eV on average.", "The remaining notes are on the crystal's structure and ground state.", "A partly filled 5f shell has several states in r²SCAN, and a calculation can end in one that is up to 0.1 eV per atom above the lowest, with another gap and another ranking of the magnetic orders.", "The ground state's moments on neptunium are the spins alone, without the orbital moments that spin–orbit coupling brings. The real moments on neptunium, and their order, may be quite different, or they may vanish.", "r²SCAN puts the filled 5f levels of neptunium too high and the empty ones too low, so the real gap may be much wider than r²SCAN's.", "r²SCAN can choose the wrong magnetic order, or give one to a crystal that really has none."], "caution": "Some of these results are doubtful; see the notes after them.", "values": {"refractive_index_at_long_wavelengths": 2.87, "electronic_permittivity": 8.26, "refractive_index_at_589_nm": 2.8, "refractive_index_at_589_nm_by_polarisation": {"nearly perpendicular to the ab plane": 2.33, "at 4° from a": 2.88, "along b": 3.16}, "birefringence_at_long_wavelengths": 0.869, "birefringence_at_589_nm": 0.831, "abbe_number": null, "onset_of_direct_absorption_at_1_per_μm_eV": 0.9, "onset_above_band_gap_eV": 0.07, "onset_of_direct_absorption_at_10_per_μm_eV": 1.0, "direct_absorption_at_589_nm_per_μm": 8.2, "efficiency_of_an_ideal_solar_cell_0.5_μm_thick_by_direct_absorption_percent": 25.7}, "structure": {"cell": {"a": 6.403, "b": 11.21, "c": 6.959, "beta": 108.06}, "sites": [["Na", "2a", 0, 0, 0], ["Na", "4g", 0, 0.3372, 0], ["Np", "2d", 0, 0.5, 0.5], ["V", "4h", 0, 0.1716, 0.5], ["S", "4i", 0.2161, 0, 0.7119], ["S", "8j", 0.2502, 0.3237, 0.7165]], "relaxed_in": "r²SCAN", "starting_structure": "a calculated one from the Alexandria database"}, "ground_state": {"method": "r²SCAN", "program": "dft", "energy_above_hull_meV_per_atom": 0, "magnetic_order": "ferromagnetic"}, "notes_on_the_results": {"notes": ["Every transition is moved up by 0.58 eV, which makes the least direct gap 0.89 eV, as in HSE06. The band gap in HSE06 is 0.83 eV, and without phonons nothing is absorbed between the two. The calculated cell, of 24 atoms, is nearly 2 copies of a smaller one, whose bands it folds together, so the least direct gap here may be an indirect gap of that smaller cell.", "The transition across r²SCAN's least direct gap is weak: its Kane energy 2|p|²/m is 0.03 eV, as a mean over polarisations. No transition at that point up to 3.0 eV higher has a mean Kane energy of 1 eV.", "Some polarisation reaches 1 per μm at 0.89 eV, and at 1.02 eV all of them do, a spread of 0.13 eV. The first polarisation lies at 20° from a and the last perpendicular to the ab plane, 71° apart.", "Up to 8 eV, the mean ε₂, smoothed by 0.1 eV, has peaks of 7.1 at 1.2 eV, 3.9 at 2.3 eV, 7.3 at 5.0 eV and 6.2 at 5.8 eV.", "Light of 589 nm lies above the direct gap, so the index there is the real part of a complex one, which we haven't tested and which can change fast with the wavelength. The mean index doesn't rise from 656 nm to 486, where it is 2.66 and 2.20, so it has no Abbe number.", "Sunlight (AM1.5G) offers 52.9 mA/cm² above the band gap of 0.83 eV, of which a film 500 nm thick on a mirror, with no reflection at its front, absorbs 51.3 by direct transitions. With only the radiative loss of a perfect absorber with that gap, a film's efficiency would be 25.7%. That is as uncertain as the absorption near the edge.", "The shift exceeds the gap that it corrects, so the strength of the absorption near the edge is uncertain. Where that absorption is strong, the index is uncertain too, even at long wavelengths. In a magnet one shift for all transitions is crude, and those within an ion's own shell, which colour many such crystals, are missing. Its magnetic order, with its orbitals, has less symmetry than the given structure, and so adds to any difference between polarisations. Domains, or warmth, would average that part out. With Np, spin–orbit coupling could lower the edge by anything from almost nothing to about 1.2 eV, and no value from this spectrum is corrected for that. If p, d or f levels of Np form a band edge, spin–orbit coupling mixes them, which can brighten a weak or forbidden transition, though not one that parity forbids, and can shrink the spread between polarisations. r²SCAN misplaces the f levels of Np, so the transitions from or to them are unreliable.", "The remaining notes are on the crystal's structure and ground state.", "A distortion to a lower symmetry shifts atoms by up to 0.10 Å, which is averaged out in the structure that is given."]}, "run_times": {"this_property": ["HSE06 single point (24 atoms, 16 k-points, spin-polarised): 10 min on 16 vCPUs (Intel Xeon).", "HSE06 single point (24 atoms, 16 k-points, spin-polarised): 4.7 min on 32 vCPUs (Intel Xeon).", "PBEsol+U single point, 2 runs (24 atoms, 9 k-points, spin-polarised): 21 to 71 s each on 4 vCPUs (Intel Xeon).", "PBEsol+U search for the lowest filling of the orbitals (24 atoms, 9 k-points, spin-polarised, light settings): 2.6 min on 4 vCPUs (Intel Xeon).", "r²SCAN single point with independent-particle optics, 2 runs (24 atoms, 90 k-points, spin-polarised): 90 s (1 k-point for the optics, 73 empty bands) and 46 min (136 empty bands, k·p interpolation between the k-points) on 16 vCPUs (Intel Xeon).", "Together these used 18 vCPU-hours."]}}